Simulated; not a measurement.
{"fragment": "COOH", "formula": "CHO2", "face": "ZrSi₂(021)", "about": "Part of a network of reactions for the thermal atomic layer deposition of ZrSi2 on itself. The slab was cut from the crystal at rev-vdW-DF2's lattice (a = 3.698, b = 14.789, c = 3.674 Å), and is 8.9 Å thick, with its lowest 56% of atoms held and Si outermost. In rev-vdW-DF2 it had the lowest surface energy, by only 2.8%, of 36 endings of 9 low-index faces that aren't polar, each in its smallest cell, at chemical potentials midway between those of the film's equilibria with its two neighbouring solids. In rev-vdW-DF2's tests of this slab with Cl, CO and an adatom, a finer k-mesh than the energies' moved an energy of adsorption by up to 0.02 eV (1.3%), a wider cell (where the site was the same) by 0.03 eV (2.3%), and more held layers by 0.10 eV (7.1%), where the percentages are of those energies' mean size. By rev-vdW-DF2's static energies this ending would take up more Si even at the film's Si-poor limit, so a lone fragment here binds to a face that would probably be partly covered.", "method": "Plane-wave PAW DFT. rev-vdW-DF2 made the structures and vibrations, from starts that learned potentials proposed, and r²SCAN+rVV10, optB88-vdW and RPBE are single points on those structures. optB88-vdW is close kin to rev-vdW-DF2, so their agreement shows little, and RPBE has no dispersion, so it binds large fragments too weakly. A star marks what is adsorbed. Each fragment is alone in its cell on a clean face, where a film that grows is crowded and rough. Energies are electronic, with no zero-point energy unless they say so. The slab is Zr18Si36, with its lowest 30 atoms held, in a cell of 0.92 nm² by 25 Å, with a dipole correction. Its k-mesh is 2×2 shifted for structures and 3×3 for energies, which are extrapolated from a Gaussian smearing of 0.2 eV. Each energy had a search for lower electronic states. rev-vdW-DF2's also tested for a magnet, and the other methods have spin only where it found one. Free molecules and solids were relaxed in rev-vdW-DF2 too, in cells and meshes of their own, and each method has one cutoff for them and the slab. Atoms count as bonded within 1.22 times the sum of their covalent radii plus 0.1 Å, and hollows of different stacking aren't told apart. Wavenumbers are with the slab held still, so by the reduced mass the stretch of a bond to one of its atoms is too low, by up to about half where that atom is much the lighter.", "search": "The learned potential PET-MAD relaxed 112 starts, which were made by docking it at random sites. It then tried 64 changes to the lowest. Another learned potential relaxed 144 more starts. DFT relaxed 3 of the proposed structures.", "known_errors": ["Against 9 binding energies of H, O and small molecules on Ru, Rh and Ir, derived from measurements, the mean absolute error was 0.33 eV (29% of the mean size) in rev-vdW-DF2, 0.49 (43%) in r²SCAN+rVV10, 0.33 (29%) in optB88-vdW and 0.29 (25%) in RPBE. In rev-vdW-DF2, all of them were too strong. RPBE's error is mostly that of NH₃ and two alkanes, which it binds too weakly or not at all. In rev-vdW-DF2, 7 differences between them of over 0.2 eV (0.61 on average) were 25% off, and 100% had the right sign. So rev-vdW-DF2 missed our pass mark (0.2 eV and 25%, with differences under 50% off and 85% right in sign). Trends between faces are barely tested. No measured case had a halogen, a precursor or a large ligand, or was on Mo or a compound.", "A random 75 early fragments were searched again, about three times as hard and from another seed. In rev-vdW-DF2 that found a state over 0.1 eV lower (3% of a mean formation energy) in 6 of them, by at most 0.8 eV. The larger ones among them had had about 50 to 65 starts on PET-MAD, where later ones have 112."], "first_starts_that_became_something_else_on_PET-MAD": {"CO* + OH*": 9}, "formation_energy_eV": {"reaction": "2 H2O(g) + CH4(g) → COOH* + 3.5 H2(g)", "rev-vdW-DF2": 0.91, "r²SCAN+rVV10": 1.06, "optB88-vdW": 0.82, "RPBE": 1.69, "range": "0.87 eV, 78% of their mean size (0.24 eV without RPBE)", "signs": "agree"}, "in_rev-vdW-DF2": {"bonded": "O to 1 Zr; C to 1 Si", "bonds_to_the_slab_Å": {"O1–Zr(s)": [2.26], "C2–Si(s)": [1.92]}, "own_bonds_Å": {"O1–C2": 1.25, "C2–O3": 1.33, "O3–H4": 0.98}, "bader_charge_e": -0.81, "bader_charges_e": {"O1": -1.17, "C2": 0.86, "O3": -1.07, "H4": 0.57}, "work_function_eV": {"clean": 4.95, "with_it": 4.86}, "d_band_centre_of_the_bonded_atoms_when_clean_eV": 1.31, "largest_move_of_a_slab_atom_Å": 0.32, "poses_and_their_eV_above_it_on_the_structures_mesh": [["O to 1 Zr; C to 1 Si", 0.0], ["C to 1 Si; O to 1 Zr", 0.28], ["O to 1 Si; C to 1 Zr", 0.55]], "structure_Å": "O1 0.00 0.00 1.13; C2 1.04 -0.69 1.10; O3 1.58 -1.04 2.27; H4 2.39 -1.57 2.09; Zr(s) -0.65 0.43 -0.98; Si(s) 1.75 -1.18 -0.63"}, "run_times": ["a search for a fragment's poses with the learned potential PET-MAD (58 atoms): 441 s on 16 vCPUs (AMD EPYC).", "relaxations with a learned potential, and not DFT (58 atoms): 25 s on one shared H100.", "rev-vdW-DF2 relaxation of a slab, 4 runs (54 to 58 atoms): 18 to 102 s each on 16 vCPUs (AMD EPYC, Intel Xeon).", "rev-vdW-DF2 single point on a slab, with a search for lower electronic states, 3 runs (54 to 58 atoms): 11 to 104 s each on 16 vCPUs (AMD EPYC).", "r²SCAN+rVV10 single point on a slab, with a search for lower electronic states, 2 runs (54 to 58 atoms): 59 to 105 s each on 16 vCPUs (AMD EPYC, Intel Xeon).", "optB88-vdW single point on a slab, with a search for lower electronic states, 2 runs (54 to 58 atoms): 23 to 50 s each on 16 vCPUs (AMD EPYC, Intel Xeon).", "RPBE single point on a slab, with a search for lower electronic states, 2 runs (54 to 58 atoms): 15 to 16 s each on 16 vCPUs (AMD EPYC).", "rev-vdW-DF2 force constants of an adsorbate by finite differences in the DFT code (58 atoms): 187 s on 16 vCPUs (Intel Xeon)."]}